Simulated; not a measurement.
{"formula": "Ca2W3O8", "space_group": "Cm", "property": "surface energy and band edges", "of": {"face": "(1 0 1)", "terminations": ["Ca, with Ca at 1.10 Å and W3O8 at 1.47 Å beneath it as cut", "W3O8, with Ca at 0.38 Å beneath it as cut"]}, "method": {"name": "r²SCAN+U (U = 3 eV on W) on a slab", "program": "dft"}, "notes": ["The cut breaks 9.9 Ca–O (2.20 to 2.70 Å), 7.5 W–O (1.99 to 2.19 Å) and 2.5 W–W (2.56 Å) bonds per nm², for the two new faces together.", "The slab's two sides differ, so its energy and stress are their means, and any pair of numbers is in the order of the terminations.", "With a U, the d or f electrons at a face may have several states, and no other was sought.", "The slab is bare and stoichiometric. A learned potential (PET-OMat) chose its cut.", "The values leave out spin–orbit coupling.", "The remaining notes are on the crystal's structure and ground state.", "A U works against bonds between atoms of Mo or W, and favours moments in their place. There are such bonds in this crystal, whose energy above the hull may therefore be much too high, unless the competing phases have them too.", "In our tests on oxides, the gap in r²SCAN with a U missed measured ones by 0.5 eV on average, and was about as often too wide as too narrow."], "caution": "Some of these results are doubtful; see the notes after them.", "structure": {"cell": {"a": 11.528, "b": 5.834, "c": 5.065, "beta": 105.64}, "sites": [["Ca", "2a", 0, 0, 0], ["Ca", "2a", 0.4416, 0, 0.3269], ["W", "2a", 0.714, 0, 0.0996], ["W", "4b", 0.2142, 0.2694, 0.6687], ["O", "2a", 0.1162, 0, 0.7185], ["O", "2a", 0.3082, 0, 0.5777], ["O", "2a", 0.5797, 0, 0.7378], ["O", "2a", 0.8195, 0, 0.5308], ["O", "4b", 0.117, 0.2771, 0.2647], ["O", "4b", 0.3333, 0.2698, 0.0352]], "relaxed_in": "r²SCAN+U (U = 3 eV on W)", "starting_structure": "a calculated one from the Open Quantum Materials Database", "slab": {"atoms": 117, "thickness_A": 18.4, "surface_cell": {"a": 5.83, "b": 13.78, "gamma": 90.0}}}, "values": {"mean_surface_energy_J_per_m2": null, "ionisation_energy_eV": null, "electron_affinity_eV": null}, "ground_state": {"method": "r²SCAN+U", "program": "dft", "energy_above_hull_meV_per_atom": 170, "magnetic_order": "none"}, "notes_on_the_results": {"notes": ["Those differ slightly, which adds to the error of any difference between the runs, and can by itself fail a check.", "As cut, the slab has an electric field inside, from a polar cut or from charge that passes between its sides, and it wasn't relaxed. Another termination of this face needn't have one. Such a field tilts a slab's levels, and makes its energy depend on its thickness. So its figures are unreliable, and none is given as a value.", "The remaining notes are on the crystal's structure and ground state.", "The lowest calculated mixture of competing phases rests on the fitted energy of W, with which that metal's compounds are usually off by 0.1 eV for each of its atoms, and seldom by over 0.3. Alloys and other metal-rich compounds of W are left out in r²SCAN+U, and one of them might lower the mixture."], "on_the_method": {"known_error": "None applies, since it gives no value."}}, "run_times": {"this_property": ["The learned potential PET-OMat, first guess at the structure, which DFT may not use (13 atoms): 9 s on 4 vCPUs (AMD EPYC).", "The learned potential PET-OMat, screening and relaxations of candidate slabs, 6 runs (at most 128 atoms): from 84 s (1 face) to 14 min (16 faces) on 16 vCPUs, summing to 30 min.", "r²SCAN+U single point, 21 runs: from 8 s (26 atoms, 42 k-points) to 8.2 min (117 atoms, 40 k-points, cell with vacuum) on 16 vCPUs, summing to 51 min.", "r²SCAN+U single point, 5 runs (13 atoms): from 11 s (96 k-points) to 25 s (136 k-points) on 4 vCPUs (AMD EPYC), summing to 80 s.", "r²SCAN+U single point (117 atoms, 40 k-points, cell with vacuum): 27 min on 32 vCPUs (AMD EPYC).", "r²SCAN+U relaxation in a fixed cell, 4 runs (3 k-points, cell with vacuum): from 2.1 min (104 atoms, 11 steps) to 3.6 min (156 atoms, 11 steps) on 16 vCPUs (AMD EPYC), summing to 13 min.", "r²SCAN+U single point with band energies, 2 runs (156 atoms, 8 k-points, bands at 17 k-points, cell with vacuum): 6.4 to 7.2 min each on 16 vCPUs (AMD EPYC).", "r²SCAN+U single point with band energies, 2 runs (13 atoms, bands at 1 k-point): 7 s (48 k-points) and 8 s (60 k-points) on 4 vCPUs (AMD EPYC).", "HSE06 single point with band energies (13 atoms, 60 k-points, bands at 5 k-points): 21 s on 16 vCPUs (AMD EPYC).", "HSE06 single point, 2 runs (104 atoms, 2 k-points, cell with vacuum): 1.9 to 2.3 min each on 16 vCPUs (AMD EPYC).", "Together these used 44 vCPU-hours.", "These runs were for 8 cuts of its faces together."]}}